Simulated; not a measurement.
{"formula": "Y2O2S", "space_group": "P-3m1", "property": "point defect", "of": {"defect": "S on O's site"}, "method": {"name": "HSE06 supercell at one k-point, with the atoms held where r²SCAN left them after a search in PBEsol, and corrected for its size", "program": "VASP 6.6.1, with our DFT code for the band gap and the permittivities, and pydefect 0.10.1 for the correction", "known_error": "This sort of defect wasn't checked systematically, but donors' levels deeper than 0.1 eV were 0.3 eV from measured ones on average, and anion vacancies' 0.5 eV; it binds localised holes less deeply than our study in r²SCAN, by up to 2 eV in the widest gaps."}, "notes": ["Charges from +2 to −2 were calculated, in a supercell of 60 atoms whose images lie 10.1 Å apart. There, at one mean-value k-point, away from Γ, VASP relaxed 16 defect structures with PBEsol, and then, with r²SCAN, the best at each charge that the defect held. A relaxation stops, often at its first step in the second functional, once it is predicted to gain under 4 meV more in the first or 8 meV in the second, and that gain is counted. One that runs out of steps may have up to 50 meV left. The size correction (after Kumagai and Oba) uses a static permittivity of 13.1 to 13.6 by axis.", "VASP then ran HSE06 on six of the defect's structures and on the perfect cell, with the atoms held. Those are the states that were stable in r²SCAN or might become so, and the hybrid hasn't tested any other charge. The valence-band top is the perfect cell's highest level, moved by r²SCAN's step from its k-point to the true top, and the gap of 4.1 eV is HSE06's by our DFT code.", "An electron that might trap itself beside it wasn't sought.", "The remaining notes are on the crystal's structure and ground state.", "The gap in r²SCAN is typically 20 to 30% too narrow, by our tests."], "caution": "Some of these results are doubtful; see the notes after them.", "values": {"stable_charges": null, "transition_levels": null}, "structure": {"cell": {"a": 3.792, "c": 6.6}, "sites": [["Y", "2d", "1/3", "2/3", 0.2831], ["O", "2d", "1/3", "2/3", 0.6292], ["S", "1a", 0, 0, 0]], "relaxed_in": "r²SCAN", "starting_structure": "a calculated one from the Materials Project"}, "ground_state": {"method": "r²SCAN", "program": "our DFT code", "energy_above_hull_meV_per_atom": 0, "magnetic_order": "none"}, "notes_on_the_results": {"notes": ["Its levels in HSE06 aren't settled, since the study in r²SCAN, with self-interaction taken out, traps a hole on it, and the hybrid binds it less than that study does, and by under 0.6 eV if at all, on a structure from that study.", "Counting from the valence-band top, the study from r²SCAN's energies, in the same gap, has (+1/0) at 0.59 eV; (0/−1) at 4.00 eV. That study's energy at a charge of +1 isn't plain r²SCAN's, whose self-interaction tends to spread a carrier. The trapped hole's energy is taken from its orbital, as calculated in the same structure without that carrier.", "These further numbers aren't settled. By HSE06's own states, at +2, +1, 0, −1 and −2, the metastable (+1/0) lies 0.29 eV above the valence-band top, (+2/0) lies 0.37 eV above the valence-band top and (0/−1) lies 0.11 eV below the conduction-band bottom."]}, "run_times": {"this_property": ["Our DFT code, r²SCAN single point (5 atoms, 144 k-points): 5 s on 4 vCPUs (Intel Xeon).", "Our DFT code, HSE06 single point with band energies (5 atoms, 75 k-points, bands at 3 k-points): 10 s on 16 vCPUs (AMD EPYC).", "Our DFT code, r²SCAN single point with band energies (5 atoms, 288 k-points, bands at 4 k-points): 6 s on 4 vCPUs (AMD EPYC).", "Our DFT code, r²SCAN DFPT Γ-point phonons, permittivity and Born charges with their ground state (5 atoms, 144 k-points, further k-points of its own for the field's response): 19 s on 4 vCPUs (AMD EPYC).", "pydefect, finite-size charge corrections, 29 runs: 2 to 6 s each on 4 vCPUs (Intel Xeon), summing to 82 s.", "Its runs, timed or not, include those on the perfect crystal, and the semilocal search for the defect's structures."]}}